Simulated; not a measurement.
{"formula": "Mg2Ag5Ga4", "space_group": "Immm", "property": "relaxed structure and formation energy", "method": {"name": "r²SCAN", "program": "dft", "known_error": "On alloys and other crystals with few anions or none in our tests, it missed measured formation enthalpies by 0.05 eV per atom and volumes by 1.5% on average. Its competing phases and elements may have used any of our builds. Put on one zero, their energies agreed within 0.13 meV per atom in nine of ten, but about one magnetic run in fifty ended in another state."}, "notes": ["The hull is built from a list of measured and predicted phases of these elements, in the same method. Most of those were relaxed by a learned potential and then loosely by DFT, which in a few left the potential's cell as it was.", "In our tests the cohesive energies of 22 transition metals missed by 0.4 eV per atom on average, and a compound carries its elements' errors in proportion.", "The states at the Fermi level are averaged over about 0.1 eV.", "A label such as Ag1 counts that element's sites, in the structure's order.", "The formation energy is relative to hcp Mg, fcc Ag and α-Ga.", "Our list of phases has no other structure of this formula, so none was compared."], "structure": {"cell": {"a": 5.44, "b": 8.533, "c": 8.86}, "sites": [["Mg", "4i", 0, 0, 0.254], ["Ag", "2b", 0, 0.5, 0.5], ["Ag", "8n", 0.2514, 0.3058, 0], ["Ga", "8l", 0, 0.3361, 0.2542]], "relaxed_in": "r²SCAN", "before_relaxation": {"source": "a calculated one from the Alexandria database", "space_group": "C2/m", "cell": {"a": 10.659, "b": 5.784, "c": 8.394, "beta": 126.37}, "sites": [["Mg", "4i", 0.2598, 0, 0.6902], ["Ag", "2a", 0, 0, 0], ["Ag", "8j", 0.0045, 0.2451, 0.3189], ["Ga", "4i", 0.2589, 0, 0.0185], ["Ga", "4i", 0.2781, 0, 0.3582]]}}, "values": {"formation_energy_eV_per_atom": -0.012, "energy_above_hull_meV_per_atom": 82, "cohesive_energy_eV_per_atom": 2.66, "band_gap_eV": 0.0, "states_at_fermi_level_per_eV_per_atom": 0.28, "unenhanced_sommerfeld_coefficient_mJ_per_K2_per_mol_of_atoms": 0.66, "density_g_per_cm3": 7.0, "volume_Å3_per_atom": 18.69, "magnetic_order": "none", "dimensions_of_bonding": 3, "is_polar": false, "nearest_neighbours_Å": {"Ag–Ga": 2.59, "Mg–Ga": 2.87}, "neighbours": {"Mg": "6 Ga (2 at 2.87 and 4 at 3.06 Å) and 6 Ag (4 at 3.05 and 2 at 3.53 Å)", "Ag1": "4 Ga at 2.59 Å, 4 Ag at 2.94 Å and 4 Mg at 3.53 Å [distorted icosahedron]", "Ag2": "4 Ga (2 at 2.65 and 2 at 2.84 Å), 4 Ag (3 at 2.70 to 2.94 and 1 at 3.31 Å) and 2 Mg at 3.05 Å", "Ga": "5 Ag (1 at 2.59, 2 at 2.65 and 2 at 2.84 Å), 3 Ga (1 at 2.80 and 2 at 3.09 Å) and 3 Mg (1 at 2.87 and 2 at 3.06 Å)"}, "lowest_mixture_of_other_formulas": [{"formula": "Mg2Ga5", "space_group": "I4/mmm", "share_of_atoms": 0.366, "formation_energy_eV_per_atom": -0.137, "structure_is_from": "the Materials Project"}, {"formula": "Mg2Ag6Ga", "space_group": "P4_2/mnm", "share_of_atoms": 0.348, "formation_energy_eV_per_atom": -0.114, "structure_is_from": "Alexandria"}, {"formula": "Ag7Ga2", "space_group": "P-62m", "share_of_atoms": 0.286, "formation_energy_eV_per_atom": -0.014, "structure_is_by_analogy": true}], "energy_above_that_mixture_meV_per_atom": 82}, "notes_on_the_results": {"notes": ["DFT reaches this structure both by itself and after a learned potential has taken the relaxation's first steps. No distortion of lower symmetry was looked for, except any that an order of spins or orbitals brings, so the crystal may be unstable against one.", "The crystal's relaxation began in space group C2/m with 11 atoms in the primitive cell, and ended within 0.03 Å of the higher symmetry of space group Immm.", "No lower state came from starting with parallel spins."]}, "run_times": {"relaxation_and_ground_state": ["The learned potential PET-MAD, first guess at the structure, which DFT may not use (11 atoms): 13 s on 4 vCPUs (AMD EPYC).", "r²SCAN single point, 5 runs (11 atoms): from 20 s (192 k-points, light settings) to 38 s (192 k-points, spin-polarised, light settings) on 4 vCPUs (Intel Xeon), summing to 2.6 min.", "r²SCAN single point (11 atoms, 500 k-points): 5 s on 16 vCPUs (AMD EPYC).", "r²SCAN relaxation, 6 runs (11 atoms): from 12 s (72 k-points, 5 steps) to 57 s (240 k-points, 16 steps) on 16 vCPUs, summing to 2.8 min.", "r²SCAN single point with band energies (11 atoms, 256 k-points, bands at 195 k-points): 21 s on 16 vCPUs (Intel Xeon).", "Together these used 63 vCPU-minutes."]}}